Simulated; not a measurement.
{"formula": "YbThSi2O7", "space_group": "C2", "property": "Bader charges", "method": {"name": "r²SCAN, with Bader's analysis of the density", "program": "our DFT code", "known_error": "In our tests on over 100 crystals, our DFT code's and VASP's mean charges of an element differed by 0.01 e in the median, and by about 0.3 e at most, in perchlorates, where our DFT code's match a calculation with all the electrons."}, "notes": ["Sites are numbered by element in the order of the structure's list, and are given only where an element's atoms differ by 0.05 e or more.", "A Bader charge is not an oxidation state: in a salt it's usually smaller, and in an alloy it also counts how the atoms share the space.", "Our own script averages the atoms' charges, and gives any maximum of the density on a bond between two like atoms of a non-metal or metalloid to those atoms.", "The values leave out spin–orbit coupling.", "The remaining notes are on the crystal's structure and ground state.", "r²SCAN binds trivalent Yb too weakly, by about 0.6 eV for each Yb atom beyond its usual error, and divalent YbCl₂ by 0.4, in our tests against measurement.", "r²SCAN puts ytterbium's filled 4f states too high, so the real gap may be much wider than r²SCAN's.", "With spin–orbit coupling a gap in r²SCAN is usually too narrow, so it needn't be nearer the real one than the gap without."], "structure": {"cell": {"a": 7.041, "b": 9.212, "c": 4.797, "beta": 101.31}, "sites": [["Yb", "2a", 0, 0, 0], ["Th", "2a", 0, 0.6099, 0], ["Si", "4c", 0.2146, 0.3031, 0.4162], ["O", "2b", 0, 0.3063, 0.5], ["O", "4c", 0.1275, 0.8014, 0.2875], ["O", "4c", 0.2325, 0.4482, 0.2281], ["O", "4c", 0.2381, 0.1578, 0.2312]], "relaxed_in": "r²SCAN", "starting_structure": "a calculated one from the Alexandria database"}, "values": {"mean_charges_e": {"Yb": 1.73, "Th": 2.8, "Si": 3.33, "O": -1.6}, "charges_of_unlike_sites_e": {"O1": -1.72, "O2": -1.57, "O3": -1.58, "O4": -1.58}, "mean_basin_volumes_Å3": {"Yb": 15.3, "Th": 19.1, "Si": 2.8, "O": 16.1}}, "ground_state": {"method": "r²SCAN", "program": "our DFT code", "energy_above_hull_meV_per_atom": 49, "magnetic_order": "none"}, "notes_on_the_results": {"notes": ["The remaining notes are on the crystal's structure and ground state.", "Spin–orbit coupling takes the ground state's density of states at the Fermi level from 0.00 to 1.24 per eV per atom."]}, "run_times": {"this_property": ["Our DFT code, r²SCAN single point with Bader charges (11 atoms, 288 k-points): 91 s on 4 vCPUs (Intel Xeon)."]}}